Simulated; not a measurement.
{"step": "Ru(cod)(CO)3* + O* → Ru(CO)3* + cyclo[CH(O)CH2CH2CHCHCH2CH2CH]*", "abbreviations": {"cod": "1,5-cyclooctadiene, C8H12"}, "face": "Ru(0001)", "about": "Part of a network of reactions for the thermal atomic layer deposition of Ru on itself. The slab was cut from the crystal at rev-vdW-DF2's lattice (a = 2.711, c = 4.276 Å), and is 6.4 Å thick, with its lowest 50% of atoms held. In rev-vdW-DF2's tests of this slab with Cl, CO and an adatom, a finer k-mesh than the energies' moved an energy of adsorption by up to 0.01 eV (0.5%), a wider cell (where the site was the same) by 0.01 eV (0.6%), and more held layers by 0.07 eV (3.3%), where the percentages are of those energies' mean size.", "method": "Plane-wave PAW DFT in our DFT code. rev-vdW-DF2 made the structures and vibrations, from starts that learned potentials proposed, and r²SCAN+rVV10, optB88-vdW and RPBE are single points on those structures. optB88-vdW is close kin to rev-vdW-DF2, so their agreement shows little, and RPBE has no dispersion, so it binds large fragments too weakly. A star marks what is adsorbed. Each fragment is alone in its cell on a clean face, where a film that grows is crowded and rough. Energies are electronic, with no zero-point energy unless they say so. The slab is Ru100, with its lowest 50 atoms held, in a cell of 1.59 nm² by 27.5 Å, with a dipole correction. Its k-mesh is 2×2 shifted for structures and 3×3 shifted for energies, which are extrapolated from a Gaussian smearing of 0.2 eV. Each energy had a search for lower electronic states. rev-vdW-DF2's also tested for a magnet, and the other methods have spin only where it found one. Wavenumbers are with the slab held still, so by the reduced mass the stretch of a bond to one of its atoms is too low, by up to about half where that atom is much the lighter. Reactants and products are each at their lowest found, and apart, from runs that aren't among those timed here. For a metal complex that any cycle doses, a whole silane, H2, O2, O3 and N2O, that is only among the forms in which it lands from the gas. Atoms count as bonded within 1.22 times the sum of their covalent radii plus 0.1 Å, and hollows of different stacking aren't told apart.", "search": "The learned potential PET-MAD began 64 scans, and refined the lowest. Another learned potential climbed from 32 copies of the lowest tops. DFT tried 2 of the lowest paths, and a lower one may exist. Moves between sites and conformers are taken to be faster than the step. One calculator jumped between all these structures, which is the likely cause of any warning on its trajectory's energy.", "known_errors": ["Against 15 barriers of small molecules on Ru, Rh, Ir and NiAl, derived from measurements (three are those of functionals that match molecular beams, one of them RPBE), the mean absolute error was 0.41 eV (46% of the mean size) in rev-vdW-DF2, 0.50 (55%) in r²SCAN+rVV10, 0.35 (39%) in optB88-vdW and 0.16 (18%) in RPBE. On average rev-vdW-DF2 put the 7 from the gas 0.56 eV (77%) too low, the 5 splittings on the surface 0.29 eV (31%) too low and the 3 recombinations 0.28 eV (22%) too high. In rev-vdW-DF2, 29 differences between them of over 0.2 eV (0.87 on average) were 58% off, and 86% had the right sign. So rev-vdW-DF2 missed our pass mark (0.2 eV and 25%, with differences under 50% off and 85% right in sign). RPBE met it. Trends between faces are barely tested. No measured case had a halogen, a precursor or a large ligand, or was on Mo or a silicide.", "In all 26 whole reactions that were checked against tabulated enthalpies (of metal halides, carbonyls and RuO₄), all four methods put the way from the gaseous precursor to the film too far uphill, by a mean 1.6 to 1.9 eV a molecule (47% to 57% of the mean size). Their spread doesn't show this error, and how it's shared among the steps is unknown.", "A random 162 steps were searched again on PET-MAD alone, about three times as hard and from another seed. In rev-vdW-DF2 its top was over 0.1 eV lower (about 14% of a typical barrier) in 24, and that much higher in 11. Only 10 of the lower ones were converged saddles that lead to the products, and those were at most 0.5 eV lower.", "As a test of the program alone, VASP made r²SCAN+rVV10 single points on the same structures for 1099 steps of smaller fragments without spin. Its barriers differed from our DFT code's by a mean 0.004 eV (0.6% of their mean size), and by at most 0.03."], "outcome": "On the lowest proposed path DFT couldn't converge this step's saddle, so the barrier is only an estimate, which may be too high or too low. The top is no stationary point: DFT relaxed it with its reacting coordinates held where PET-MAD's path was highest, and with springs on any other bond within the adsorbate that was about to part. ", "reaction_energy_eV": {"rev-vdW-DF2": 0.7, "r²SCAN+rVV10": 0.67, "optB88-vdW": 0.85, "RPBE": 0.91, "range": "0.24 eV, 31% of their mean size (0.18 eV without RPBE)", "signs": "agree"}, "in_rev-vdW-DF2": {"apart": {"Ru(cod)(CO)3*": "Ru to 2 Ru; C to 3 Ru (×2); C to 2 Ru; O to 1 Ru", "O*": "O to 3 Ru", "Ru(CO)3*": "Ru to 3 Ru; C to 3 Ru; C to 1 Ru (×2)", "cyclo[CH(O)CH2CH2CHCHCH2CH2CH]*": "O to 1 Ru; C to 2 Ru (×3); H to 1 Ru (×3)"}, "at_the_top": {"bonds_to_the_slab_Å": {"Ru1–Ru(s)": [2.52, 2.72, 2.84], "H3–Ru(s)": [1.83], "C4–Ru(s)": [2.29], "C24–Ru(s)": [2.23, 2.27], "O25–Ru(s)": [2.22], "C26–Ru(s)": [2.04, 2.1, 2.1], "O27–Ru(s)": [2.24], "O28–Ru(s)": [2.17, 2.21]}, "own_bonds_Å": {"C2–H3": 1.17, "C2–C4": 1.52, "C4–C6": 1.53, "C6–C9": 1.53, "C9–C12": 1.5, "C12–C14": 1.34, "C14–C16": 1.5, "C2–C19": 1.55, "C16–C19": 1.53, "Ru1–C22": 1.88, "C22–O23": 1.16, "Ru1–C24": 1.9, "C24–O25": 1.23, "Ru1–C26": 2.34, "C26–O27": 1.26, "Ru1–O28": 2.36, "C2–O28": 1.44}, "bader_charge_e": -1.41, "bader_charges_e": {"Ru1": 0.58, "C2": 0.44, "C4": -0.15, "C6": 0.04, "C9": 0.03, "C12": -0.05, "C14": -0.03, "C16": 0.06, "C19": 0.04, "C22": 0.91, "O23": -1.11, "C24": 0.54, "O25": -1.08, "C26": 0.32, "O27": -1.05, "O28": -0.97}, "work_function_eV": {"clean": 5.29, "with_it": 4.71}, "d_band_centre_of_the_bonded_atoms_when_clean_eV": -1.46, "largest_move_of_a_slab_atom_Å": 0.58, "wavenumbers_cm-1": "37 49 61 65 67 84 102 107 124 155 164 177 201 210 229 239 262 274 291 311 319 329 368 382 399 411 431 447 460 468 476 503 527 539 640 658 695 717 783 794 856 866 884 934 965 974 976 1002 1021 1058 1101 1122 1158 1194 1201 1246 1257 1260 1298 1331 1337 1351 1371 1390 1394 1404 1414 1456 1501 1501 1683 1959 2196 2672 2709 2903 2913 2923 2951 2961 2994 2998 3028 3054"}}, "notes": ["Whatever has over nine atoms other than H is in a wider cell than the rest. Each energy is taken against its own cell's clean slab."], "notes_on_the_results": {"doubts": ["Ru(cod)(CO)3* has a ligand that touches its Ru only by another atom than the usual C, which is 2.65 Å away.", "Ru(CO)3* has a ligand that touches its Ru only by another atom than the usual C, which is 2.60 Å away."]}, "run_times": ["a search for a fragment's poses with the learned potential PET-MAD (127 atoms): 1,693 s on 16 vCPUs (Intel Xeon).", "a search for a step's saddles with the learned potential PET-MAD (128 atoms): 7,475 s on 16 vCPUs (AMD EPYC).", "rev-vdW-DF2 search for a saddle and its ends in our DFT code, with the learned potential PET-MAD choosing the steps (128 atoms): 9,834 s on 16 vCPUs (AMD EPYC).", "rev-vdW-DF2 relaxation of a slab in our DFT code (100 atoms): 82 s on 16 vCPUs (AMD EPYC).", "rev-vdW-DF2 single point on a slab in our DFT code, with a search for lower electronic states, 3 runs (100 to 128 atoms): 43 to 1,062 s each on 16 vCPUs (AMD EPYC).", "r²SCAN+rVV10 single point on a slab in our DFT code, with a search for lower electronic states, 2 runs (100 to 128 atoms): 330 to 1,626 s each on 16 vCPUs (AMD EPYC, Intel Xeon).", "optB88-vdW single point on a slab in our DFT code, with a search for lower electronic states, 2 runs (100 to 128 atoms): 94 to 149 s each on 16 vCPUs (AMD EPYC).", "RPBE single point on a slab in our DFT code, with a search for lower electronic states, 2 runs (100 to 128 atoms): 73 to 205 s each on 16 vCPUs (AMD EPYC, Intel Xeon).", "searches for saddles and their ends with a learned potential, and not DFT (128 atoms): 50 s on one shared H100.", "rev-vdW-DF2 force constants of an adsorbate by finite differences in our DFT code, 5 runs (128 atoms): 1,173 to 3,096 s each on 16 vCPUs (AMD EPYC, Intel Xeon)."]}